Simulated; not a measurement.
{"formula": "Au8Ge2Bi", "space_group": "C2/m", "property": "Mössbauer parameters", "of": {"nucleus": "197Au"}, "method": {"name": "r²SCAN", "program": "dft", "known_error": "Those of linear gold(I) were 11 to 38% too small, and those of square-planar gold(III) up to 1.9 mm/s off, most of all where the measured one is near zero."}, "notes": ["Spin–orbit coupling is left out, which can move the gradients at and beside Au and Bi. In our tests it moved some heavy elements' by next to nothing, and Bi's in Bi₂Se₃ by over half."], "caution": "The crystal's structure or ground state is in some doubt; see the notes after the results.", "values": {"sites": {"Au1": {"isomer_shift_mm_per_s": null, "quadrupole_splitting_mm_per_s": 1.33, "Vzz_1e21_V_per_m2": 12.3, "asymmetry": 0.29, "Vzz_axis": "at 70° to its shortest bond (to Ge)"}, "Au2": {"isomer_shift_mm_per_s": null, "quadrupole_splitting_mm_per_s": 1.17, "Vzz_1e21_V_per_m2": 10.7, "asymmetry": 0.48, "Vzz_axis": "at 72° to its shortest bond (to Au)"}, "Au3": {"isomer_shift_mm_per_s": null, "quadrupole_splitting_mm_per_s": -1.55, "Vzz_1e21_V_per_m2": -14.3, "asymmetry": 0.36, "Vzz_axis": "towards a neighbouring Au"}, "Au4": {"isomer_shift_mm_per_s": null, "quadrupole_splitting_mm_per_s": -1.97, "Vzz_1e21_V_per_m2": -17.8, "asymmetry": 0.54, "Vzz_axis": "at 35° to its shortest bond (to Ge)"}}}, "structure": {"cell": {"a": 13.852, "b": 3.71, "c": 9.662, "beta": 116.91}, "sites": [["Au", "4i", 0.1247, 0, 0.4545], ["Au", "4i", 0.1821, 0, 0.9023], ["Au", "4i", 0.3237, 0, 0.7537], ["Au", "4i", 0.4801, 0, 0.26], ["Ge", "4i", 0.3304, 0, 0.3402], ["Bi", "2a", 0, 0, 0]], "relaxed_in": "r²SCAN", "starting_structure": "a calculated one from the Alexandria database"}, "ground_state": {"method": "r²SCAN", "program": "dft", "energy_above_hull_meV_per_atom": 105, "magnetic_order": "none"}, "notes_on_the_results": {"notes": ["The parameters are for atoms at rest. Velocities are for the γ ray of 77.3 keV. The splitting has the sign of eQVzz, for the ground level's tabulated quadrupole moment Q of +547 mb (Stone, IAEA, INDC(NDS)-0833, 2021). A site's number counts its element's sites in the structure's order.", "At Au1 the isomer shift comes out as +2.36 mm/s.", "At Au2 the isomer shift comes out as +1.41 mm/s.", "At Au3 the isomer shift comes out as +1.85 mm/s.", "At Au4 the isomer shift comes out as +1.90 mm/s.", "By Löwdin's projections in the DFT code, Au1's d orbitals hold 9.68 electrons, and dxy + dx²−y² − (dxz + dyz)/2 − dz² is −0.11, with z along the axis of Vzz; Au3's d orbitals hold 9.67 electrons, and dxy + dx²−y² − (dxz + dyz)/2 − dz² is +0.04, with z along the axis of Vzz; Au4's d orbitals hold 9.68 electrons, and dxy + dx²−y² − (dxz + dyz)/2 − dz² is +0.06, with z along the axis of Vzz. These counts move charge from anions to cations, so they compare only between sites with like neighbours, and to about 0.03 electron. A positive imbalance makes Vzz more positive, but uneven p orbitals, which aren't counted, often outweigh it.", "The isomer shift is against a source in Pt, from the density at the nucleus by a straight line that is fitted to the measured shifts of 12 sites. It misses those by nearly a fifth of their range, so the shift isn't given as a value.", "The remaining notes are on the crystal's structure and ground state.", "The crystal's relaxation moved far from the starting structure."]}, "run_times": {"this_property": ["r²SCAN single point with electric field gradients (11 atoms, 864 k-points): 62 s on 16 vCPUs (Intel Xeon).", "r²SCAN single point with electric field gradients on a coarser k-mesh as a check (11 atoms, 400 k-points): 54 s on 4 vCPUs (Intel Xeon).", "r²SCAN single point (11 atoms, 400 k-points): 16 s on 16 vCPUs (AMD EPYC).", "Together these used 24 vCPU-minutes."]}}